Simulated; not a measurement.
{"formula": "Sr3PuRe2N8", "space_group": "P-3m1", "property": "electric field gradients and quadrupole couplings", "method": {"name": "r²SCAN", "program": "dft", "known_error": "In our tests on 74 crystals, none a known magnet or with a U, 83 quadrupole couplings lay typically 10% from the measured ones, but small ones can be far off, and in four salts with nearly degenerate d orbitals Fe's Mössbauer splittings were mostly 1.6 to 3 times too large."}, "notes": ["The gradients are for atoms at rest. Vzz is the tensor's principal value of largest size. A coupling is the size of eQVzz/h, for the isotope's tabulated quadrupole moment Q (Stone, IAEA, INDC(NDS)-0833, 2021). A site's number counts its element's sites in the structure's order. The gradients are calculated with harder PAW data than usual, which can change the gradients at elements other than Re by about a tenth.", "Spin–orbit coupling is left out, which can move the gradients at and beside Pu and Re. In our tests it moved some heavy elements' by next to nothing, and Bi's in Bi₂Se₃ by over half.", "The gradients are those of the magnetic state, whose order, uneven filling of the orbitals or slight distortion can give a site a gradient or an asymmetry that the structure's symmetry forbids. Where it makes a site's atoms differ, the largest is given. An NQR line leaves out the hyperfine field of that order, which would split it.", "The remaining notes are on the crystal's structure and ground state.", "A partly filled 5f shell has several states in r²SCAN, and a calculation can end in one that is up to 0.1 eV per atom above the lowest, with another gap and another ranking of the magnetic orders.", "r²SCAN puts the filled 5f levels of plutonium too high and the empty ones too low, so the real gap may be much wider than r²SCAN's.", "r²SCAN can choose the wrong magnetic order, or give one to a crystal that really has none."], "caution": "The crystal's structure or ground state is in some doubt; see the notes after the results.", "values": {"sites": {"Sr1": {"Vzz_1e21_V_per_m2": -8.7, "asymmetry": 0.0, "isotope": "87Sr", "quadrupole_coupling_size_MHz": 64.1, "highest_NQR_line_MHz": 10.7}, "Sr2": {"Vzz_1e21_V_per_m2": -7.05, "asymmetry": 0.0, "isotope": "87Sr", "quadrupole_coupling_size_MHz": 52.0, "highest_NQR_line_MHz": 8.66}, "Pu": {"Vzz_1e21_V_per_m2": null}, "Re": {"Vzz_1e21_V_per_m2": -8.31, "asymmetry": 0.01, "Vzz_axis": "along c (towards a neighbouring N)", "isotope": "187Re", "quadrupole_coupling_size_MHz": 390, "highest_NQR_line_MHz": 117}, "N1": {"Vzz_1e21_V_per_m2": -3.03, "asymmetry": 0.02, "isotope": "14N", "quadrupole_coupling_size_MHz": 1.5, "highest_NQR_line_MHz": 1.13}, "N2": {"Vzz_1e21_V_per_m2": 1.33, "asymmetry": 0.45, "isotope": "14N", "quadrupole_coupling_size_MHz": 0.657, "highest_NQR_line_MHz": 0.567}}}, "structure": {"cell": {"a": 5.976, "c": 7.466}, "sites": [["Sr", "1a", 0, 0, 0], ["Sr", "2d", "1/3", "2/3", 0.337], ["Pu", "1b", 0, 0, 0.5], ["Re", "2d", "1/3", "2/3", 0.7831], ["N", "2d", "1/3", "2/3", 0.017], ["N", "6i", 0.1693, 0.8307, 0.6925]], "relaxed_in": "r²SCAN", "starting_structure": "a calculated one from the Alexandria database"}, "ground_state": {"method": "r²SCAN", "program": "dft", "energy_above_hull_meV_per_atom": 0, "magnetic_order": "antiferromagnetic"}, "notes_on_the_results": {"notes": ["In 10²¹ V/m², Vzz comes out as −57.4 (asymmetry 0.02) at Pu. That isn't given as a value, since the f shell may be partly filled, and this calculation can't be relied on for which of its orbitals are filled.", "By Löwdin's projections, Re's d orbitals hold 5.06 electrons, and dxy + dx²−y² − (dxz + dyz)/2 − dz² is −0.09, with z along the axis of Vzz. These counts move charge from anions to cations, so they compare only between sites with like neighbours, and to about 0.03 electron. A positive imbalance makes Vzz more positive, but uneven p orbitals, which aren't counted, often outweigh it.", "The remaining notes are on the crystal's structure and ground state.", "The ground state's moments on plutonium are the spins alone, without the orbital moments that spin–orbit coupling brings. The real moments on plutonium, and their order, may be quite different, or they may vanish."]}, "run_times": {"this_property": ["r²SCAN single point with electric field gradients (28 atoms, 120 k-points, spin-polarised, 800 eV cutoff): 2.5 min on 16 vCPUs (AMD EPYC).", "r²SCAN single point (28 atoms, 120 k-points, spin-polarised): 63 s on 16 vCPUs (AMD EPYC).", "Together these used 58 vCPU-minutes."]}}